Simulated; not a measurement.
{"formula": "CaH2", "space_group": "Pnma", "property": "the formation energy and the cohesive energy", "method": {"name": "the RPA on formation and cohesion, starting from the crystal as relaxed in r²SCAN", "program": "VASP 6.6.1", "as_run": ["VASP calculated the energy by the RPA, with exact exchange, on r²SCAN's orbitals, for the structure that r²SCAN relaxed, and moved no atom."], "by_quantity": ["formation energy, cohesive energy: RPA"], "in_general": "Exact exchange plus correlation in the random-phase approximation (RPA), on r²SCAN's orbitals, for the relaxed crystal, its elements and most free atoms, without vibrations. It takes metals and magnets. In our tests it missed 41 measured formation enthalpies by 0.05 eV per atom on average, and r²SCAN by 0.07. Twelve light insulators' cohesive energies were 0.1 to 0.4 eV per atom below the measurements in Goldzak et al. (2022). VASP gives the exchange and correlation energies. In a second check, our DFT code repeats them for the crystal and most elements, but no free atom. Our own scripts combine and extrapolate runs with several cutoffs, k-meshes, boxes and frozen cores.", "caveats": ["The error is judged from the changes with the k-mesh and from tests against a second program. The cohesive energy's error also has an allowance for the free atoms, which is largest, and partly a guess, for an open d shell. Both errors leave out the RPA's own error.", "The RPA's orbitals, r²SCAN's and not PBEsol's, were chosen here partly because they matched measured energies and volumes slightly better, in tests that may have included this crystal."]}, "notes": ["VASP calculated the energy by the RPA, with exact exchange, on r²SCAN's orbitals, for the structure that r²SCAN relaxed, and moved no atom.", "The error is judged from the changes with the k-mesh and from tests against a second program. The cohesive energy's error also has an allowance for the free atoms, which is largest, and partly a guess, for an open d shell. Both errors leave out the RPA's own error. Between two forms of one formula the elements cancel, which usually leaves an error of 0.01 to 0.025 eV per atom. The calculations went as far as 24 k-points for CaH₂, with reduced cutoffs on the finest mesh."], "structure": {"cell": {"a": 5.888, "b": 3.555, "c": 6.759}, "sites": [["Ca", "4c", 0.2392, 0.25, 0.1111], ["H", "4c", 0.3557, 0.25, 0.4278], ["H", "4c", 0.4737, 0.25, 0.8238]], "relaxed_in": "r²SCAN", "starting_structure": "a measured one from the Crystallography Open Database"}, "values": {"formation_energy_by_the_RPA_in_eV_per_atom": -0.64, "cohesive_energy_by_the_RPA_in_eV_per_atom": 2.71}, "notes_on_the_results": {"notes": ["Formation energy by the RPA: −0.64 ± 0.03 eV per atom, from fcc Ca (space group Fm-3m) and H₂ molecules, whose energies were found beforehand. Solid Ca is as r²SCAN+rVV10 relaxed it.", "r²SCAN itself gives a formation energy of −0.673 eV per atom.", "Cohesive energy by the RPA: 2.71 ± 0.05 eV per atom, from free atoms, without zero-point motion. For comparison, it gives 1.56 for fcc Ca and 2.32 for H₂ molecules, in eV per atom.", "r²SCAN itself gives a cohesive energy of 2.92 eV per atom. On the same structure as the RPA, exact exchange alone gives 2.0 eV per atom."], "on_the_method": {"uncertainty_of_the_calculation": {"formation energy": "0.03 eV per atom", "cohesive energy": "0.05 eV per atom"}}}, "run_times": {"this_calculation": ["Choice of k-meshes: 2 s on 4 vCPUs (AMD EPYC).", "VASP, r²SCAN ground state, 4 runs (12 atoms): from 13 s (12 k-points) to 87 s (432 k-points) on 16 vCPUs (AMD EPYC), summing to 2.2 min.", "VASP, RPA@r²SCAN total energy with its ground state (12 atoms, 6 k-points, 400 eV cutoff, all bands, 267 eV response cutoff): 11 min on 16 vCPUs (Intel Xeon).", "VASP, RPA@r²SCAN total energy at reduced cutoffs with its ground state, 3 runs (12 atoms, 320 eV cutoff, bands to 220 eV, 150 eV response cutoff): from 59 s (6 k-points) to 11 min (24 k-points) on 16 vCPUs (AMD EPYC), summing to 14 min.", "Together these used 7.1 vCPU-hours."]}}